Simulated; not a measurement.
{"formula": "Y3AlS6", "space_group": "Cmc2_1", "property": "spin–orbit splittings at the band edges", "method": {"name": "r²SCAN with spin–orbit coupling", "program": "dft", "known_error": "In our tests on 11 semiconductors with no atom heavier than tellurium, r²SCAN's split-off energies were typically 5% under the measured ones (in Carrier and Wei, arXiv:cond-mat/0403409), while its gaps are usually too narrow, and its spin splittings have had only one test against measurement (Sakano et al., arXiv:1205.3005)."}, "notes": ["The bands, and so the gap, were made self-consistent with spin–orbit coupling, with no atom moved.", "Coordinates of k are in the reciprocal axes of the conventional cell.", "The remaining notes are on the crystal's structure and ground state.", "The gap in r²SCAN is typically 20 to 30% too narrow, by our tests."], "structure": {"cell": {"a": 10.691, "b": 13.279, "c": 6.44}, "sites": [["Y", "4a", 0, 0.0988, 0], ["Y", "8b", 0.1846, 0.3997, 0.0864], ["Al", "4a", 0, 0.2995, 0.6271], ["S", "4a", 0, 0.2837, 0.2795], ["S", "4a", 0, 0.4575, 0.7654], ["S", "8b", 0.1627, 0.0296, 0.2924], ["S", "8b", 0.1635, 0.2333, 0.7988]], "relaxed_in": "r²SCAN", "starting_structure": "a calculated one from the Alexandria database"}, "values": {"r²SCAN_gap_without_the_coupling_eV": 2.64, "r²SCAN_gap_with_the_coupling_eV": 2.63, "valence_top_at": "Γ", "conduction_bottom_at": "zone-boundary point k = (0, 1, 0)", "valence_spin_splitting_meV": 0, "valence_spin_splitting_coefficient_α_eV_Å": "under 0.05", "conduction_spin_splitting_meV": 0, "conduction_spin_splitting_coefficient_α_eV_Å": "under 0.05"}, "ground_state": {"method": "r²SCAN", "program": "dft", "energy_above_hull_meV_per_atom": 0, "magnetic_order": "none"}, "notes_on_the_results": {"notes": ["Without the coupling, the valence edge at the zone-boundary point k = (0, 1, 0) has three levels within 73 meV. With it, the second pair of levels there lies 49 meV lower than the first, and the third 83 meV lower. The closest fit to one threefold level has a split-off energy of 36 meV. That doesn't count as a value, since unrelated levels can fit so small an energy by chance.", "Without the coupling, the conduction edge isn't a threefold level that lies clear of the other bands, so it gets no split-off energy.", "Spins at the valence edge: the band's two branches lie within 1 meV of each other. Near Γ they have no splitting that is linear in k, or one with a coefficient under 0.05 eV Å. The fit gives about 0.029, which is too small to be resolved here.", "Spins at the conduction edge: the band's two branches lie within 1 meV of each other. Near the zone-boundary point k = (0, 1, 0) they have no splitting that is linear in k, or one with a coefficient under 0.05 eV Å. The fit gives about 0.014, which is too small to be resolved here."]}, "run_times": {"this_property": ["r²SCAN+SOC single point with band energies (20 atoms, 24 k-points, with a search for the band edges over many further k-points): 1.8 min on 16 vCPUs (AMD EPYC)."]}}